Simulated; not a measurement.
{"formula": "BaNiO2", "space_group": "Cmcm", "property": "barrier to an ion's migration", "of": {"ion": "Ba", "charge": 2, "mechanism": "vacancy", "path": "the easiest"}, "method": {"name": "r²SCAN+U (U = 2.4 eV on Ni) in a supercell, on paths from nudged elastic bands in the learned potential PET-MAD", "program": "The DFT code, with UPET 0.3.1 and ASE 3.30 for the paths", "known_error": "For doubly charged ions in crystals without moments we have compared only four barriers with measurements, which plain r²SCAN missed by 0.1 to 0.3 eV, three of them too low."}, "notes": ["The barrier is the least energy, above the lowest form of one isolated vacancy, at which the hops that were found join into an endless path. The energy to make the vacancy, its binding to other defects, and zero-point motion are left out.", "The supercell has 48 atoms and repeats every 9.2 Å, with the crystal's lattice held. The vacancy is made by removing Ba²⁺, against a uniform background charge, so no polaron goes with it.", "The potential's own figures and the size corrections come from structures that the learned potential PET-MAD relaxed and DFT didn't. The potential was trained on r²SCAN, and has no notion of charge.", "Each energy has its own size correction, for the strain between the defect and its periodic copies, which the potential finds in a cell of 288 atoms. By a sum over point charges, the charge's interaction with its copies makes the barrier too high by about 1.1 eV divided by the static permittivity, which wasn't calculated.", "The search follows a limited number of forms and hops, and can miss a lower path.", "Fixed settings of the search for hops, unless a run says otherwise: BFGS relaxes the defect's forms to 0.015 eV/Å or for 150 steps, whichever comes first. Each hop is first relaxed halfway along, in up to 5 of the roomiest ways past the atoms in between. Only hops that may bear on a barrier, and a few more, get a band, by one of those ways. Another way gets one only if its middle lies below that band's top, so a lower way can be missed. A band starts with 5 to 9 images between its ends, and has springs of 1 eV/Å² and the improved tangent. FIRE moves it to 0.3 eV/Å or for 25 steps, and then, with its top image climbing and looser limits for the others, to 0.04 eV/Å or for 80 steps. A band that passes a resting place is split there. A top image that hasn't settled is then moved on its own, by BFGS. A hop is given up if its ends relax to other places, if over 0.12 eV/Å is left on its top image, or if an atom jumps over 2.2 Å between images. In a larger cell BFGS relaxes each form and saddle to 0.01 eV/Å or for 110 steps, with a saddle kept from moving along its band. Any band still running 120 minutes into the search is stopped, and so is any relaxation at 180 minutes.", "Fixed settings of DFT's correction of a hop: it takes up to 10 quasi-Newton steps, which start from the potential's force constants and move no atom over 0.2 Å. They end once the next is predicted to change the energy by under 0.02 eV, or 0.06 after the last that is allowed, and that change is added. A saddle whose first forces reach 0.15 eV/Å (rms) is also tested by a step off it, if any step is left.", "The remaining notes are on the crystal's structure and ground state.", "In a compound of low-spin Fe, Co or Ni without moments, the gap in r²SCAN+U can be too wide as well as too narrow."], "structure": {"cell": {"a": 5.73, "b": 9.23, "c": 4.749}, "sites": [["Ba", "4c", 0, 0.3456, 0.25], ["Ni", "4a", 0, 0, 0], ["O", "8g", 0.2196, 0.0804, 0.25]], "relaxed_in": "r²SCAN+U (U = 2.4 eV on Ni)", "starting_structure": "a calculated one from the Materials Project"}, "values": {"barrier_eV": 1.64, "path_crosses_the_crystal": "in the ac plane", "hops_calculated_in_DFT": [{"between": "two Ba sites", "length_Å": 4.12, "saddle_above_the_lowest_form_eV": 1.64}], "neighbours_of_the_moving_ion": {"at_the_limiting_saddle": "2 O at 2.43 Å and 4 Ni at 2.94 to 3.44 Å", "nearest_other_atom_there": "O at 3.21 Å", "nearest_O_there_had_they_not_moved": "1.97 Å", "nearest_O_when_it_is_on_its_lattice_site": "8 at 2.70 to 2.95 Å"}, "size_correction_in_the_barrier_eV": -0.1, "by_the_learned_potential_alone": {"barrier_eV": 1.61, "energies_along_the_limiting_hop_without_size_correction_eV": [0.0, 0.15, 0.59, 1.29, 1.71, 1.21, 0.45, 0.09, 0.0], "limiting_hop_bows_by_Å": 0.1}}, "ground_state": {"method": "r²SCAN+U", "program": "dft", "energy_above_hull_meV_per_atom": 22, "magnetic_order": "none"}, "notes_on_the_results": {"notes": ["On the potential's vacancy and saddle, r²SCAN+U found forces of 0.22 eV/Å (rms). Relaxing them in r²SCAN+U moved atoms by up to 0.08 Å. That took 1 step for the vacancy and 1 step for the saddle.", "Of 5 candidate hops, the potential has a finished band for 2. With no correction for the cell's size, it has the limiting hop's top at 1.71 eV. The lowest hop that this calculation left to the potential is one of 3.71 Å in the bc plane, with its top at 2.14 eV. Those with no finished band include one of 4.75 Å along c, whose roughly relaxed middle lies at 3.15 eV.", "Joining hops into one network in all three directions takes 1.98 eV, by a calculation that rests partly on structures which only the potential relaxed.", "In the supercell the potential has 1.71 eV for the saddle that limits its own easiest path, and on the same structures, with no atom moved, a second potential, PET-OMat, has 1.78 eV."]}, "run_times": {"this_property": ["The learned potential PET-MAD, relaxations and nudged elastic bands for a vacancy's hops, then single points of the smaller cell in PET-OMat (47 atoms, at least 2 paths, minima and saddles relaxed again with 287 atoms): 1.9 min on 16 vCPUs (AMD EPYC).", "The learned potential PET-MAD, finite-difference Hessian to precondition DFT's steps, 2 runs (47 atoms): 27 to 40 s each on 4 vCPUs.", "r²SCAN+U single point, 5 runs (47 atoms, 1 k-point, charged cell): 15 to 23 s each on 4 vCPUs (AMD EPYC), summing to 95 s.", "Together these used 41 vCPU-minutes."]}}